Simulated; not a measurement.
{"formula": "BaPd4Ga8", "space_group": "I4/mmm", "property": "relaxed structure and formation energy", "method": {"name": "r²SCAN", "program": "dft", "known_error": "On alloys and other crystals with few anions or none in our tests, it missed measured formation enthalpies by 0.05 eV per atom and volumes by 1.5% on average. Its competing phases and elements may have used any of our builds. Put on one zero, their energies agreed within 0.13 meV per atom in nine of ten, but about one magnetic run in fifty ended in another state."}, "notes": ["A learned potential took the relaxation's first steps, and DFT finished it. No distortion of lower symmetry was looked for, except any that an order of spins or orbitals brings, so the crystal may be unstable against one.", "The hull is built from a list of measured and predicted phases of these elements, in the same method. Most of those were relaxed by a learned potential and then loosely by DFT, which in a few left the potential's cell as it was.", "In our tests the cohesive energies of 22 transition metals missed by 0.4 eV per atom on average, and a compound carries its elements' errors in proportion.", "The states at the Fermi level are averaged over about 0.1 eV.", "A label such as Ga1 counts that element's sites, in the structure's order.", "The formation energy is relative to bcc Ba, fcc Pd (ferromagnetic in r²SCAN, unlike the real metal; the moments lower that metal by about 10 meV per Pd atom) and α-Ga.", "Our list of phases has no other structure of this formula, so none was compared."], "values": {"formation_energy_eV_per_atom": -0.474, "energy_above_hull_meV_per_atom": 126, "cohesive_energy_eV_per_atom": 3.64, "band_gap_eV": 0.0, "states_at_fermi_level_per_eV_per_atom": 0.31, "unenhanced_sommerfeld_coefficient_mJ_per_K2_per_mol_of_atoms": 0.74, "density_g_per_cm3": 8.28, "volume_Å3_per_atom": 17.3, "magnetic_order": "none", "dimensions_of_bonding": 3, "is_polar": false, "nearest_neighbours_Å": {"Ga–Ga": 2.64, "Pd–Ga": 2.65, "Ba–Ga": 3.2}, "neighbours": {"Ba": "12 Ga (4 at 3.20 and 8 at 3.46 Å) and 8 Pd at 3.48 Å", "Pd": "8 Ga (4 at 2.65 and 4 at 2.81 Å), 2 Pd at 2.75 Å and 2 Ba at 3.48 Å [icosahedron]", "Ga1": "9 Ga (5 at 2.64 to 2.96 and 4 at 3.33 Å), 4 Pd at 2.81 Å and 1 Ba at 3.20 Å", "Ga2": "4 Pd at 2.65 Å, 6 Ga (2 at 2.75, 2 at 2.96 and 2 at 2.97 Å) and 2 Ba at 3.46 Å [distorted icosahedron]"}, "lowest_mixture_of_other_formulas": [{"formula": "PdGa", "space_group": "P2_13", "share_of_atoms": 0.615, "formation_energy_eV_per_atom": -0.656, "structure_is_from": "the Materials Project"}, {"formula": "BaGa4", "space_group": "I4/mmm", "share_of_atoms": 0.385, "formation_energy_eV_per_atom": -0.509, "structure_is_from": "the Materials Project"}], "energy_above_that_mixture_meV_per_atom": 126}, "structure": {"cell": {"a": 9.035, "c": 5.509}, "sites": [["Ba", "2a", 0, 0, 0], ["Pd", "8f", 0.25, 0.25, 0.25], ["Ga", "8i", 0.3537, 0, 0], ["Ga", "8j", 0.2675, 0.5, 0]], "relaxed_in": "r²SCAN", "before_relaxation": {"source": "a guess, made by putting other elements into a known structure and scaling its cell", "space_group": "I4/mmm", "cell": {"a": 9.041, "c": 5.517}, "sites": [["Ba", "2a", 0, 0, 0], ["Pd", "8f", 0.25, 0.25, 0.25], ["Ga", "8i", 0.3507, 0, 0], ["Ga", "8j", 0.2752, 0.5, 0]]}}, "notes_on_the_results": {"notes": ["No lower state came from starting with parallel spins."]}, "run_times": {"relaxation_and_ground_state": ["The learned potential PET-MAD, first guess at the structure, which DFT may not use (13 atoms): 15 s on 4 vCPUs (Intel Xeon).", "r²SCAN single point, 5 runs (13 atoms): from 10 s (160 k-points, light settings) to 21 s (160 k-points, spin-polarised, light settings) on 4 vCPUs (AMD EPYC), summing to 81 s.", "r²SCAN relaxation, 2 runs (13 atoms, 5 steps): 10 s (160 k-points) and 20 s (384 k-points) on 16 vCPUs.", "r²SCAN single point with band energies (13 atoms, 180 k-points, bands at 139 k-points): 15 s on 16 vCPUs (AMD EPYC).", "Together these used 18 vCPU-minutes."]}}